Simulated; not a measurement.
{"formula": "Sc2Mg3AgAu2", "space_group": "P-4m2", "property": "orbital make-up of the electronic states", "method": {"name": "r²SCAN, with Löwdin's projections of the states", "program": "our DFT code", "known_error": "In our tests on 61 crystals, our DFT code and VASP agreed within 0.05 eV on a centre and 1 point on a share nine times in ten, but another choice of orbitals often changes a share by 10 to 60% of itself, and typically moves a centre by 0.1 eV, or by 0.3 for an early metal's d and 0.7 for a metal's p."}, "notes": ["Our DFT code projects the states on free atoms' orbitals, made orthogonal by Löwdin's method, and our own script averages over energy, so counts and shares are approximate.", "A shell's centre is the mean energy of the middle 80% of its filled states, over all its element's atoms, and its marks are the means around their 10% and 90% points. Its count includes its share of the bonds, so a formally empty shell has one too.", "Energies are from the Fermi level, and states are counted down to −12 eV, or −17 for Sc 3d. A shell may have gaps between its marks, so its centre is a mean and needn't be a level. Weight in a distant band can pull a mark far out, and the centre too.", "Densities of states are of both spins, and are converged to about 5%, except beside narrow peaks and in dips. Those at the Fermi level are averaged over about 0.1 eV, so beside a steep edge they take in its tail.", "The rest of the states lies in shells that aren't named, such as most elements' outer s, or in no orbital, as between the atoms. Most metals' empty p shells aren't projected on, so their neighbours' counts and shares take in part of that weight.", "The d shell of Sc is wide enough to take in part of the neighbours' states, so its weight in the filled states and at the Fermi level can be too high.", "These states are calculated without spin–orbit coupling, which would split Au 5d."], "structure": {"cell": {"a": 4.742, "c": 6.718}, "sites": [["Sc", "2g", 0, 0.5, 0.2603], ["Mg", "1a", 0, 0, 0], ["Mg", "2g", 0, 0.5, 0.7447], ["Ag", "1c", 0.5, 0.5, 0.5], ["Au", "1b", 0.5, 0.5, 0], ["Au", "1d", 0, 0, 0.5]], "relaxed_in": "r²SCAN", "starting_structure": "a calculated one from the Open Quantum Materials Database"}, "values": {"filled_shells": {"Sc 3d": {"electrons_per_atom": 2.2, "centre_eV": -1.77, "lower_mark_eV": -5.4, "upper_mark_eV": -0.2}, "Ag 4d": {"electrons_per_atom": 9.8, "centre_eV": -5.38, "lower_mark_eV": -6.0, "upper_mark_eV": -4.4}, "Au 5d": {"electrons_per_atom": 9.7, "centre_eV": -5.01, "lower_mark_eV": -5.7, "upper_mark_eV": -4.4}}, "states_at_the_fermi_level_per_eV_per_atom": 0.5, "mean_states_per_eV_per_atom_in_ranges_from_the_fermi_level": {"−1.5 to 0 eV": 0.49, "−0.3 to 0 eV": 0.57, "0 to 0.3 eV": 0.43, "0 to 1.5 eV": 0.41}, "shares_at_the_fermi_level_percent": {"Sc 3d": 59, "Au 5d": 3, "Ag 4d": 2, "the rest": 36}, "states_at_the_fermi_level_per_eV_per_atom_of_its_element": {"Sc 3d": 1.17, "Ag 4d": 0.061, "Au 5d": 0.066}}, "ground_state": {"method": "r²SCAN", "program": "our DFT code", "energy_above_hull_meV_per_atom": 56, "magnetic_order": "none"}, "notes_on_the_results": {"notes": ["Within 1.5 eV of the Fermi level the density of states, per eV and atom and averaged over about 0.1 eV, is highest (0.64) at the upper end of that range. Within 1.5 eV of the Fermi level it is lowest (0.27) at +0.65 eV."]}, "run_times": {"this_property": ["Our DFT code, r²SCAN single point with density of states (8 atoms, 384 k-points, 1,960-point k-mesh for the density of states): 29 s on 16 vCPUs (AMD EPYC)."]}}